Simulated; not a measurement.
{"formula": "PdSnTe", "space_group": "Pca2_1", "property": "electric field gradients and quadrupole couplings", "method": {"name": "r²SCAN", "program": "our DFT code", "known_error": "In our tests on 74 crystals, 83 quadrupole couplings of various elements lay typically 10% from the measured ones, and within 25% four times in five, though small ones can be far off."}, "notes": ["The gradients are for atoms at rest. Vzz is the tensor's principal value of largest size. A coupling is the size of eQVzz/h, for the isotope's tabulated quadrupole moment Q (Stone, IAEA, INDC(NDS)-0833, 2021).", "Spin–orbit coupling is left out, which can move the gradients at and beside Sn and Te. In our tests it moved some heavy elements' by next to nothing, and Bi's in Bi₂Se₃ by over half.", "The gradient at Pd is what is left of large parts that cancel. In our repeats of gradients over 0.3 × 10²¹ V/m² that passed our other checks, our DFT code's and VASP's sizes differed by over a quarter at 3 of 36 sites of Pd and 12 of 55 of Pt."], "caution": "Some of these results are doubtful; see the notes after them.", "structure": {"cell": {"a": 6.568, "b": 6.582, "c": 6.558}, "sites": [["Pd", "4a", 0.0048, 0.2461, 0], ["Sn", "4a", 0.1276, 0.1202, 0.3708], ["Te", "4a", 0.1281, 0.6293, 0.1264]], "relaxed_in": "r²SCAN", "starting_structure": "a calculated one from the Alexandria database"}, "values": {"sites": {"Pd": {"Vzz_1e21_V_per_m2": 1.54, "asymmetry": 0.67, "Vzz_axis": "at 61° to its shortest bond (to Sn)", "isotope": "105Pd", "quadrupole_coupling_size_MHz": 24.6, "highest_NQR_line_MHz": 6.87}, "Sn": {"Vzz_1e21_V_per_m2": 14.1, "asymmetry": 0.41}, "Te": {"Vzz_1e21_V_per_m2": -5.81, "asymmetry": 0.08}}}, "ground_state": {"method": "r²SCAN", "program": "our DFT code", "energy_above_hull_meV_per_atom": 20, "magnetic_order": "none"}, "notes_on_the_results": {"notes": ["By Löwdin's projections, Pd's d orbitals hold 9.25 electrons, and dxy + dx²−y² − (dxz + dyz)/2 − dz² is +0.02, with z along the axis of Vzz. These counts move charge from anions to cations, so they compare only between sites with like neighbours, and to about 0.03 electron. A positive imbalance makes Vzz more positive, but uneven p orbitals, which aren't counted, often outweigh it.", "At Sn and Te, a coarser mesh of k-points may change the gradient by up to a quarter, or by 0.04 × 10²¹ V/m² where it is small.", "The remaining notes are on the crystal's structure and ground state.", "The crystal lies 20 meV per atom above another structure of this formula, one from the Materials Project in space group Pbca."]}, "run_times": {"this_property": ["Our DFT code, r²SCAN single point with electric field gradients, 2 runs (12 atoms): 19 s (320 k-points) and 42 s (686 k-points) on 16 vCPUs.", "Our DFT code, r²SCAN single point (12 atoms, 320 k-points): 20 s on 16 vCPUs (AMD EPYC).", "Together these used 22 vCPU-minutes."]}}